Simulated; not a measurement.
{"series": "A molecule breaks one of a surface atom's bonds (the etchant: HCl; the proton's relay: none; the surface: Si₀.₅Ge₀.₅(100)-(2×1), with one Cl on each dimer atom; the site: 4; the atom's end groups at first: Cl; the kind of bond: one to the solid; the earlier steps' gas: Cl₂)", "what_changes": "the number of earlier steps on that atom, and where an atom has unlike bonds the one that breaks", "about": "These values are gathered from the members' own records, and the series may have further members that aren't given here. A pair of members is compared in the methods that have both. The methods disagree on it if two put it in opposite orders, each by more than any stated margin, and it's otherwise too close to tell if one is within that margin. Signs are counted likewise. A percentage is null where the mean size is within the margin. Agreement between methods doesn't show that they're right.", "quantities": [{"quantity": "the barrier from the lowest earlier minimum on the surface to the saddle, in eV", "methods_and_checks": ["Plane-wave PAW DFT on slabs in VASP 6.6.1, with no zero-point terms. A learned potential proposed the structures, r²SCAN+rVV10 converged them, and any other method is a single point on those. Where 17 saddles from the same search were set against experiments, mostly for small molecules on silicon and metals, r²SCAN+rVV10's energy from the gas was off by 0.38 eV on average (70% of their mean size), and too low in 16. Against seven measured activation energies of eliminations from silanes, halodisilanes and germanes in the gas, r²SCAN+rVV10 with zero-point terms was off by 0.18 eV on average (8%), and missed our mark on the changes between like reactions (0.28 eV off, or about 100% of their mean size). On those molecules ωB97M-V (7%) and CCSD(T) (5%) met our marks. The highest step of one atom's removal didn't predict the measured activation energies of eight whole etches of Si and SiO₂, and missed our mark. Three of those, all by halogens or their atoms, had a stage for which no path to a stable product was found, and the other five were off by 0.8 eV on average (about 80%). These checks, and any counts of repeated searches, are from calculations in our DFT code, another code. The quickest 26 of 28 steps that were searched afresh in both codes had the same sort of outcome, though in one a search found only a part of the path. Their r²SCAN+rVV10 barriers and other energies differed by a mean 0.018 eV (under 2%), and by at most 0.05 eV but for two reaction energies (0.13 and 0.28 eV), whose searches probably found different products. The other 2 weren't compared. RPBE has no dispersion term, so can put a state that dispersion binds, as it does a large adsorbed molecule, far too high. The methods' agreement is therefore also counted without it. A value “on a cluster” is a hybrid's on the slab, corrected to the named method on a cluster that is cut from it, and so isn't independent of that hybrid's."], "members": [{"member": "0, (*Ge)₂(*GeCl)SiCl, bond to *Ge (a back bond)", "note": "Its own record lists a doubt.", "r²SCAN+rVV10": 1.67, "HSE06-D3(BJ)": 1.75, "rev-vdW-DF2": 1.52, "RPBE": 2.23, "ωB97M-V on a cluster": 1.88}, {"member": "0, (*Ge)₂(*GeCl)SiCl, bond to *GeCl (a dimer bond)", "note": "Its own record lists a doubt.", "r²SCAN+rVV10": 1.69, "HSE06-D3(BJ)": 1.78, "rev-vdW-DF2": 1.54, "RPBE": 2.2, "ωB97M-V on a cluster": 1.91}, {"member": "1, (*Ge)₂SiCl₂, bond to *Ge (a back bond)", "note": "Its own record lists a doubt. Its layer is crowded, and the value includes that strain or its relief. A proton is held on the way by the surface's own Cl, so the surface helps this path as a base or a relay would. ", "r²SCAN+rVV10": 1.38, "HSE06-D3(BJ)": 1.44, "rev-vdW-DF2": 1.25, "RPBE": 1.62, "ωB97M-V on a cluster": 1.46}], "agreement": {"margin": 0.03, "all methods but RPBE and ωB97M-V on a cluster": {"on_each_member's_sign": {"agree": 3, "disagree": 0}, "on_each_pair's_order": {"agree": 2, "disagree": 0, "too_close_to_tell": 1}}, "all methods": {"on_each_member's_sign": {"agree": 3, "disagree": 0}, "on_each_pair's_order": {"agree": 2, "disagree": 0, "too_close_to_tell": 1}}, "HSE06-D3(BJ) against r²SCAN+rVV10": {"on_each_member's_sign": {"agree": 3, "disagree": 0}, "on_each_pair's_order": {"agree": 2, "disagree": 0, "too_close_to_tell": 1}, "mean_difference": 0.0767, "mean_absolute_difference_as_percent_of_the_mean_size": 4.9, "mean_absolute_difference_in_changes_between_members_as_percent_of_their_mean_size": 9.7}, "rev-vdW-DF2 against r²SCAN+rVV10": {"on_each_member's_sign": {"agree": 3, "disagree": 0}, "on_each_pair's_order": {"agree": 2, "disagree": 0, "too_close_to_tell": 1}, "mean_difference": -0.143, "mean_absolute_difference_as_percent_of_the_mean_size": 9.1, "mean_absolute_difference_in_changes_between_members_as_percent_of_their_mean_size": 6.5}, "RPBE against r²SCAN+rVV10": {"on_each_member's_sign": {"agree": 3, "disagree": 0}, "on_each_pair's_order": {"agree": 2, "disagree": 0, "too_close_to_tell": 1}, "mean_difference": 0.437, "mean_absolute_difference_as_percent_of_the_mean_size": 27.6, "mean_absolute_difference_in_changes_between_members_as_percent_of_their_mean_size": 103.2}, "ωB97M-V on a cluster against r²SCAN+rVV10": {"on_each_member's_sign": {"agree": 3, "disagree": 0}, "on_each_pair's_order": {"agree": 2, "disagree": 0, "too_close_to_tell": 1}, "mean_difference": 0.17, "mean_absolute_difference_as_percent_of_the_mean_size": 10.8, "mean_absolute_difference_in_changes_between_members_as_percent_of_their_mean_size": 45.2}}}, {"quantity": "the largest rise on the whole way from the reactants to the products, any desorption included, in eV", "methods_and_checks": ["Plane-wave PAW DFT on slabs in VASP 6.6.1, with no zero-point terms. A learned potential proposed the structures, r²SCAN+rVV10 converged them, and any other method is a single point on those. Where 17 saddles from the same search were set against experiments, mostly for small molecules on silicon and metals, r²SCAN+rVV10's energy from the gas was off by 0.38 eV on average (70% of their mean size), and too low in 16. Against seven measured activation energies of eliminations from silanes, halodisilanes and germanes in the gas, r²SCAN+rVV10 with zero-point terms was off by 0.18 eV on average (8%), and missed our mark on the changes between like reactions (0.28 eV off, or about 100% of their mean size). On those molecules ωB97M-V (7%) and CCSD(T) (5%) met our marks. The highest step of one atom's removal didn't predict the measured activation energies of eight whole etches of Si and SiO₂, and missed our mark. Three of those, all by halogens or their atoms, had a stage for which no path to a stable product was found, and the other five were off by 0.8 eV on average (about 80%). These checks, and any counts of repeated searches, are from calculations in our DFT code, another code. The quickest 26 of 28 steps that were searched afresh in both codes had the same sort of outcome, though in one a search found only a part of the path. Their r²SCAN+rVV10 barriers and other energies differed by a mean 0.018 eV (under 2%), and by at most 0.05 eV but for two reaction energies (0.13 and 0.28 eV), whose searches probably found different products. The other 2 weren't compared. RPBE has no dispersion term, so can put a state that dispersion binds, as it does a large adsorbed molecule, far too high. The methods' agreement is therefore also counted without it. A value “on a cluster” is a hybrid's on the slab, corrected to the named method on a cluster that is cut from it, and so isn't independent of that hybrid's."], "members": [{"member": "0, (*Ge)₂(*GeCl)SiCl, bond to *Ge (a back bond)", "note": "Its own record lists a doubt.", "r²SCAN+rVV10": 1.67, "HSE06-D3(BJ)": 1.75, "rev-vdW-DF2": 1.52, "RPBE": 2.29, "ωB97M-V on a cluster": 1.88}, {"member": "0, (*Ge)₂(*GeCl)SiCl, bond to *GeCl (a dimer bond)", "note": "Its own record lists a doubt.", "r²SCAN+rVV10": 1.69, "HSE06-D3(BJ)": 1.78, "rev-vdW-DF2": 1.54, "RPBE": 2.24, "ωB97M-V on a cluster": 1.91}, {"member": "1, (*Ge)₂SiCl₂, bond to *Ge (a back bond)", "note": "Its own record lists a doubt. Its layer is crowded, and the value includes that strain or its relief. A proton is held on the way by the surface's own Cl, so the surface helps this path as a base or a relay would. ", "r²SCAN+rVV10": 1.38, "HSE06-D3(BJ)": 1.44, "rev-vdW-DF2": 1.25, "RPBE": 1.69, "ωB97M-V on a cluster": 1.46}], "agreement": {"margin": 0.03, "all methods but RPBE and ωB97M-V on a cluster": {"on_each_member's_sign": {"agree": 3, "disagree": 0}, "on_each_pair's_order": {"agree": 2, "disagree": 0, "too_close_to_tell": 1}}, "all methods": {"on_each_member's_sign": {"agree": 3, "disagree": 0}, "on_each_pair's_order": {"agree": 2, "disagree": 0, "too_close_to_tell": 1}}, "HSE06-D3(BJ) against r²SCAN+rVV10": {"on_each_member's_sign": {"agree": 3, "disagree": 0}, "on_each_pair's_order": {"agree": 2, "disagree": 0, "too_close_to_tell": 1}, "mean_difference": 0.0767, "mean_absolute_difference_as_percent_of_the_mean_size": 4.9, "mean_absolute_difference_in_changes_between_members_as_percent_of_their_mean_size": 9.7}, "rev-vdW-DF2 against r²SCAN+rVV10": {"on_each_member's_sign": {"agree": 3, "disagree": 0}, "on_each_pair's_order": {"agree": 2, "disagree": 0, "too_close_to_tell": 1}, "mean_difference": -0.143, "mean_absolute_difference_as_percent_of_the_mean_size": 9.1, "mean_absolute_difference_in_changes_between_members_as_percent_of_their_mean_size": 6.5}, "RPBE against r²SCAN+rVV10": {"on_each_member's_sign": {"agree": 3, "disagree": 0}, "on_each_pair's_order": {"agree": 2, "disagree": 0, "too_close_to_tell": 1}, "mean_difference": 0.493, "mean_absolute_difference_as_percent_of_the_mean_size": 31.2, "mean_absolute_difference_in_changes_between_members_as_percent_of_their_mean_size": 100.0}, "ωB97M-V on a cluster against r²SCAN+rVV10": {"on_each_member's_sign": {"agree": 3, "disagree": 0}, "on_each_pair's_order": {"agree": 2, "disagree": 0, "too_close_to_tell": 1}, "mean_difference": 0.17, "mean_absolute_difference_as_percent_of_the_mean_size": 10.8, "mean_absolute_difference_in_changes_between_members_as_percent_of_their_mean_size": 45.2}}}, {"quantity": "the saddle's energy from the gas, in eV", "methods_and_checks": ["Plane-wave PAW DFT on slabs in VASP 6.6.1, with no zero-point terms. A learned potential proposed the structures, r²SCAN+rVV10 converged them, and any other method is a single point on those. Where 17 saddles from the same search were set against experiments, mostly for small molecules on silicon and metals, r²SCAN+rVV10's energy from the gas was off by 0.38 eV on average (70% of their mean size), and too low in 16. Against seven measured activation energies of eliminations from silanes, halodisilanes and germanes in the gas, r²SCAN+rVV10 with zero-point terms was off by 0.18 eV on average (8%), and missed our mark on the changes between like reactions (0.28 eV off, or about 100% of their mean size). On those molecules ωB97M-V (7%) and CCSD(T) (5%) met our marks. The highest step of one atom's removal didn't predict the measured activation energies of eight whole etches of Si and SiO₂, and missed our mark. Three of those, all by halogens or their atoms, had a stage for which no path to a stable product was found, and the other five were off by 0.8 eV on average (about 80%). These checks, and any counts of repeated searches, are from calculations in our DFT code, another code. The quickest 26 of 28 steps that were searched afresh in both codes had the same sort of outcome, though in one a search found only a part of the path. Their r²SCAN+rVV10 barriers and other energies differed by a mean 0.018 eV (under 2%), and by at most 0.05 eV but for two reaction energies (0.13 and 0.28 eV), whose searches probably found different products. The other 2 weren't compared. RPBE has no dispersion term, so can put a state that dispersion binds, as it does a large adsorbed molecule, far too high. The methods' agreement is therefore also counted without it. A value “on a cluster” is a hybrid's on the slab, corrected to the named method on a cluster that is cut from it, and so isn't independent of that hybrid's."], "members": [{"member": "0, (*Ge)₂(*GeCl)SiCl, bond to *Ge (a back bond)", "note": "Its own record lists a doubt.", "r²SCAN+rVV10": 1.5, "HSE06-D3(BJ)": 1.57, "rev-vdW-DF2": 1.37, "RPBE": 2.29, "ωB97M-V on a cluster": 1.72}, {"member": "0, (*Ge)₂(*GeCl)SiCl, bond to *GeCl (a dimer bond)", "note": "Its own record lists a doubt.", "r²SCAN+rVV10": 1.52, "HSE06-D3(BJ)": 1.6, "rev-vdW-DF2": 1.38, "RPBE": 2.24, "ωB97M-V on a cluster": 1.75}, {"member": "1, (*Ge)₂SiCl₂, bond to *Ge (a back bond)", "note": "Its own record lists a doubt. Its layer is crowded, and the value includes that strain or its relief. A proton is held on the way by the surface's own Cl, so the surface helps this path as a base or a relay would. ", "r²SCAN+rVV10": 1.2, "HSE06-D3(BJ)": 1.25, "rev-vdW-DF2": 1.08, "RPBE": 1.69, "ωB97M-V on a cluster": 1.29}], "agreement": {"margin": 0.03, "all methods but RPBE and ωB97M-V on a cluster": {"on_each_member's_sign": {"agree": 3, "disagree": 0}, "on_each_pair's_order": {"agree": 2, "disagree": 0, "too_close_to_tell": 1}}, "all methods": {"on_each_member's_sign": {"agree": 3, "disagree": 0}, "on_each_pair's_order": {"agree": 2, "disagree": 0, "too_close_to_tell": 1}}, "HSE06-D3(BJ) against r²SCAN+rVV10": {"on_each_member's_sign": {"agree": 3, "disagree": 0}, "on_each_pair's_order": {"agree": 2, "disagree": 0, "too_close_to_tell": 1}, "mean_difference": 0.0667, "mean_absolute_difference_as_percent_of_the_mean_size": 4.7, "mean_absolute_difference_in_changes_between_members_as_percent_of_their_mean_size": 9.4}, "rev-vdW-DF2 against r²SCAN+rVV10": {"on_each_member's_sign": {"agree": 3, "disagree": 0}, "on_each_pair's_order": {"agree": 2, "disagree": 0, "too_close_to_tell": 1}, "mean_difference": -0.13, "mean_absolute_difference_as_percent_of_the_mean_size": 9.2, "mean_absolute_difference_in_changes_between_members_as_percent_of_their_mean_size": 6.3}, "RPBE against r²SCAN+rVV10": {"on_each_member's_sign": {"agree": 3, "disagree": 0}, "on_each_pair's_order": {"agree": 2, "disagree": 0, "too_close_to_tell": 1}, "mean_difference": 0.667, "mean_absolute_difference_as_percent_of_the_mean_size": 47.4, "mean_absolute_difference_in_changes_between_members_as_percent_of_their_mean_size": 93.8}, "ωB97M-V on a cluster against r²SCAN+rVV10": {"on_each_member's_sign": {"agree": 3, "disagree": 0}, "on_each_pair's_order": {"agree": 2, "disagree": 0, "too_close_to_tell": 1}, "mean_difference": 0.18, "mean_absolute_difference_as_percent_of_the_mean_size": 12.8, "mean_absolute_difference_in_changes_between_members_as_percent_of_their_mean_size": 43.7}}}, {"quantity": "the adsorption energy, in eV", "methods_and_checks": ["Plane-wave PAW DFT on slabs in VASP 6.6.1, with no zero-point terms. A learned potential proposed the structures, r²SCAN+rVV10 converged them, and any other method is a single point on those. Where 17 saddles from the same search were set against experiments, mostly for small molecules on silicon and metals, r²SCAN+rVV10's energy from the gas was off by 0.38 eV on average (70% of their mean size), and too low in 16. Against seven measured activation energies of eliminations from silanes, halodisilanes and germanes in the gas, r²SCAN+rVV10 with zero-point terms was off by 0.18 eV on average (8%), and missed our mark on the changes between like reactions (0.28 eV off, or about 100% of their mean size). On those molecules ωB97M-V (7%) and CCSD(T) (5%) met our marks. The highest step of one atom's removal didn't predict the measured activation energies of eight whole etches of Si and SiO₂, and missed our mark. Three of those, all by halogens or their atoms, had a stage for which no path to a stable product was found, and the other five were off by 0.8 eV on average (about 80%). These checks, and any counts of repeated searches, are from calculations in our DFT code, another code. The quickest 26 of 28 steps that were searched afresh in both codes had the same sort of outcome, though in one a search found only a part of the path. Their r²SCAN+rVV10 barriers and other energies differed by a mean 0.018 eV (under 2%), and by at most 0.05 eV but for two reaction energies (0.13 and 0.28 eV), whose searches probably found different products. The other 2 weren't compared. RPBE has no dispersion term, so can put a state that dispersion binds, as it does a large adsorbed molecule, far too high. The methods' agreement is therefore also counted without it. A value “on a cluster” is a hybrid's on the slab, corrected to the named method on a cluster that is cut from it, and so isn't independent of that hybrid's."], "members": [{"member": "0, (*Ge)₂(*GeCl)SiCl, bond to *Ge (a back bond)", "note": "Its own record lists a doubt.", "r²SCAN+rVV10": -0.17, "HSE06-D3(BJ)": -0.17, "rev-vdW-DF2": -0.16, "RPBE": 0.06, "ωB97M-V on a cluster": -0.16}, {"member": "0, (*Ge)₂(*GeCl)SiCl, bond to *GeCl (a dimer bond)", "note": "Its own record lists a doubt.", "r²SCAN+rVV10": -0.17, "HSE06-D3(BJ)": -0.18, "rev-vdW-DF2": -0.16, "RPBE": 0.04, "ωB97M-V on a cluster": -0.16}, {"member": "1, (*Ge)₂SiCl₂, bond to *Ge (a back bond)", "note": "Its own record lists a doubt. Its layer is crowded, and the value includes that strain or its relief.", "r²SCAN+rVV10": -0.18, "HSE06-D3(BJ)": -0.19, "rev-vdW-DF2": -0.17, "RPBE": 0.07, "ωB97M-V on a cluster": -0.17}], "agreement": {"margin": 0.03, "all methods but RPBE and ωB97M-V on a cluster": {"on_each_member's_sign": {"agree": 3, "disagree": 0}, "on_each_pair's_order": {"agree": 0, "disagree": 0, "too_close_to_tell": 3}}, "all methods": {"on_each_member's_sign": {"agree": 0, "disagree": 3}, "on_each_pair's_order": {"agree": 0, "disagree": 0, "too_close_to_tell": 3}}, "HSE06-D3(BJ) against r²SCAN+rVV10": {"on_each_member's_sign": {"agree": 3, "disagree": 0}, "on_each_pair's_order": {"agree": 0, "disagree": 0, "too_close_to_tell": 3}, "mean_difference": -0.00667, "mean_absolute_difference_as_percent_of_the_mean_size": 3.8, "mean_absolute_difference_in_changes_between_members_as_percent_of_their_mean_size": null}, "rev-vdW-DF2 against r²SCAN+rVV10": {"on_each_member's_sign": {"agree": 3, "disagree": 0}, "on_each_pair's_order": {"agree": 0, "disagree": 0, "too_close_to_tell": 3}, "mean_difference": 0.01, "mean_absolute_difference_as_percent_of_the_mean_size": 5.8, "mean_absolute_difference_in_changes_between_members_as_percent_of_their_mean_size": null}, "RPBE against r²SCAN+rVV10": {"on_each_member's_sign": {"agree": 0, "disagree": 3}, "on_each_pair's_order": {"agree": 0, "disagree": 0, "too_close_to_tell": 3}, "mean_difference": 0.23, "mean_absolute_difference_as_percent_of_the_mean_size": 132.7, "mean_absolute_difference_in_changes_between_members_as_percent_of_their_mean_size": null}, "ωB97M-V on a cluster against r²SCAN+rVV10": {"on_each_member's_sign": {"agree": 3, "disagree": 0}, "on_each_pair's_order": {"agree": 0, "disagree": 0, "too_close_to_tell": 3}, "mean_difference": 0.01, "mean_absolute_difference_as_percent_of_the_mean_size": 5.8, "mean_absolute_difference_in_changes_between_members_as_percent_of_their_mean_size": null}}}, {"quantity": "the reaction energy, in eV", "methods_and_checks": ["Plane-wave PAW DFT on slabs in VASP 6.6.1, with no zero-point terms. A learned potential proposed the structures, r²SCAN+rVV10 converged them, and any other method is a single point on those. Where 17 saddles from the same search were set against experiments, mostly for small molecules on silicon and metals, r²SCAN+rVV10's energy from the gas was off by 0.38 eV on average (70% of their mean size), and too low in 16. Against seven measured activation energies of eliminations from silanes, halodisilanes and germanes in the gas, r²SCAN+rVV10 with zero-point terms was off by 0.18 eV on average (8%), and missed our mark on the changes between like reactions (0.28 eV off, or about 100% of their mean size). On those molecules ωB97M-V (7%) and CCSD(T) (5%) met our marks. The highest step of one atom's removal didn't predict the measured activation energies of eight whole etches of Si and SiO₂, and missed our mark. Three of those, all by halogens or their atoms, had a stage for which no path to a stable product was found, and the other five were off by 0.8 eV on average (about 80%). These checks, and any counts of repeated searches, are from calculations in our DFT code, another code. The quickest 26 of 28 steps that were searched afresh in both codes had the same sort of outcome, though in one a search found only a part of the path. Their r²SCAN+rVV10 barriers and other energies differed by a mean 0.018 eV (under 2%), and by at most 0.05 eV but for two reaction energies (0.13 and 0.28 eV), whose searches probably found different products. The other 2 weren't compared. RPBE has no dispersion term, so can put a state that dispersion binds, as it does a large adsorbed molecule, far too high. The methods' agreement is therefore also counted without it. A value “on a cluster” is a hybrid's on the slab, corrected to the named method on a cluster that is cut from it, and so isn't independent of that hybrid's."], "members": [{"member": "0, (*Ge)₂(*GeCl)SiCl, bond to *Ge (a back bond)", "note": "Its own record lists a doubt. It's to the lowest product found, which is at another bond or site than the path. The path's own is +0.26 eV in r²SCAN+rVV10.", "r²SCAN+rVV10": 0.06, "HSE06-D3(BJ)": 0.15, "rev-vdW-DF2": 0.05, "RPBE": 0.83}, {"member": "0, (*Ge)₂(*GeCl)SiCl, bond to *GeCl (a dimer bond)", "note": "Its own record lists a doubt. It's to the lowest product found. The path's own is -0.13 eV in r²SCAN+rVV10. ", "r²SCAN+rVV10": -0.38, "HSE06-D3(BJ)": -0.36, "rev-vdW-DF2": -0.3, "RPBE": 0.62}, {"member": "1, (*Ge)₂SiCl₂, bond to *Ge (a back bond)", "note": "Its own record lists a doubt. Its layer is crowded, and the value includes that strain or its relief. It's to the lowest product found, which is at another bond or site than the path. The path's own is -0.79 eV in r²SCAN+rVV10.", "r²SCAN+rVV10": -1.05, "HSE06-D3(BJ)": -0.97, "rev-vdW-DF2": -0.88, "RPBE": -0.29}], "agreement": {"margin": 0.03, "all methods but RPBE": {"on_each_member's_sign": {"agree": 3, "disagree": 0}, "on_each_pair's_order": {"agree": 3, "disagree": 0}}, "all methods": {"on_each_member's_sign": {"agree": 2, "disagree": 1}, "on_each_pair's_order": {"agree": 3, "disagree": 0}}, "HSE06-D3(BJ) against r²SCAN+rVV10": {"on_each_member's_sign": {"agree": 3, "disagree": 0}, "on_each_pair's_order": {"agree": 3, "disagree": 0}, "mean_difference": 0.0633, "mean_absolute_difference_as_percent_of_the_mean_size": 12.8, "mean_absolute_difference_in_changes_between_members_as_percent_of_their_mean_size": 6.3}, "rev-vdW-DF2 against r²SCAN+rVV10": {"on_each_member's_sign": {"agree": 3, "disagree": 0}, "on_each_pair's_order": {"agree": 3, "disagree": 0}, "mean_difference": 0.08, "mean_absolute_difference_as_percent_of_the_mean_size": 17.4, "mean_absolute_difference_in_changes_between_members_as_percent_of_their_mean_size": 16.2}, "RPBE against r²SCAN+rVV10": {"on_each_member's_sign": {"agree": 2, "disagree": 1}, "on_each_pair's_order": {"agree": 3, "disagree": 0}, "mean_difference": 0.843, "mean_absolute_difference_as_percent_of_the_mean_size": 169.8, "mean_absolute_difference_in_changes_between_members_as_percent_of_their_mean_size": 21.6}}}]}